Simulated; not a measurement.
{"formula": "CaSi", "space_group": "Cmcm", "property": "Bader charges", "method": {"name": "r²SCAN, with Bader's analysis of the density", "program": "our DFT code", "known_error": "In our tests on over 100 crystals, our DFT code's and VASP's mean charges of an element differed by 0.01 e in the median, and by about 0.3 e at most, in perchlorates, where our DFT code's match a calculation with all the electrons."}, "notes": ["A Bader charge is not an oxidation state: in a salt it's usually smaller, and in an alloy it also counts how the atoms share the space.", "Our own script averages the atoms' charges, and gives any maximum of the density on a bond between two like atoms of a non-metal or metalloid to those atoms.", "Electrons between the atoms, as in an electride, count as an atom's unless the density has a maximum there.", "The remaining notes are on the crystal's structure and ground state.", "A crystal with this formula and space group has been made, but this one began from another, predicted structure, and needn't have the same arrangement of atoms."], "structure": {"cell": {"a": 4.543, "b": 13.058, "c": 6.415}, "sites": [["Ca", "4c", 0, 0.0468, 0.25], ["Ca", "4c", 0, 0.775, 0.25], ["Si", "8f", 0, 0.4094, 0.0629]], "relaxed_in": "r²SCAN", "starting_structure": "a calculated one from the Alexandria database"}, "values": {"mean_charges_e": {"Ca": 1.33, "Si": -1.33}, "mean_basin_volumes_Å3": {"Ca": 15.1, "Si": 32.4}}, "ground_state": {"method": "r²SCAN", "program": "our DFT code", "energy_above_hull_meV_per_atom": 22, "magnetic_order": "none"}, "notes_on_the_results": {"notes": ["The remaining notes are on the crystal's structure and ground state.", "The crystal lies 22 meV per atom above another structure of this formula, a measured one (COD 1537395) in space group Cmcm too but with its atoms arranged differently."]}, "run_times": {"this_property": ["Our DFT code, r²SCAN single point with Bader charges (8 atoms, 480 k-points): 22 s on 4 vCPUs (Intel Xeon)."]}}